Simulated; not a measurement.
{"formula": "Sc5NiZn4", "space_group": "P4/mmm", "property": "relaxed structure and formation energy", "method": {"name": "r²SCAN", "program": "dft", "known_error": "On alloys and other crystals with few anions or none in our tests, it missed measured formation enthalpies by 0.05 eV per atom and volumes by 1.5% on average. Its competing phases and elements may have used any of our builds. Put on one zero, their energies agreed within 0.13 meV per atom in nine of ten, but about one magnetic run in fifty ended in another state."}, "notes": ["A learned potential took the relaxation's first steps, and DFT finished it. No distortion of lower symmetry was looked for, except any that an order of spins or orbitals brings, so the crystal may be unstable against one.", "The hull is built from a list of measured and predicted phases of these elements, in the same method. Most of those were relaxed by a learned potential and then loosely by DFT, which in a few left the potential's cell as it was.", "In our tests the cohesive energies of 22 transition metals missed by 0.4 eV per atom on average, and a compound carries its elements' errors in proportion.", "The states at the Fermi level are averaged over about 0.1 eV.", "A label such as Sc1 counts that element's sites, in the structure's order.", "The formation energy is relative to hcp Sc (ferromagnetic in r²SCAN, unlike the real metal; the moments lower that metal by about 40 meV per Sc atom), ferromagnetic fcc Ni and hcp Zn.", "Our list of phases has no other structure of this formula, so none was compared."], "values": {"formation_energy_eV_per_atom": -0.416, "energy_above_hull_meV_per_atom": 3, "cohesive_energy_eV_per_atom": 3.48, "band_gap_eV": 0.0, "states_at_fermi_level_per_eV_per_atom": 0.71, "unenhanced_sommerfeld_coefficient_mJ_per_K2_per_mol_of_atoms": 1.67, "density_g_per_cm3": 5.07, "volume_Å3_per_atom": 17.86, "magnetic_order": "none", "dimensions_of_bonding": 3, "is_polar": false, "nearest_neighbours_Å": {"Sc–Ni": 2.77, "Sc–Zn": 2.87}, "neighbours": {"Sc1": "8 Zn at 2.87 Å and 6 Sc (4 at 3.28 and 2 at 3.39 Å)", "Sc2": "8 Zn at 2.87 Å and 6 Sc (4 at 3.28 and 2 at 3.39 Å)", "Sc3": "4 Ni at 2.77 Å, 4 Zn at 2.88 Å and 6 Sc (1 at 3.01, 4 at 3.28 and 1 at 3.39 Å)", "Ni": "8 Sc at 2.77 Å and 2 Zn at 3.22 Å", "Zn1": "8 Sc at 2.87 Å and 6 Zn (4 at 3.28, 1 at 3.38 and 1 at 3.39 Å)", "Zn2": "8 Sc (4 at 2.87 and 4 at 2.88 Å), 1 Ni at 3.22 Å and 5 Zn (4 at 3.28 and 1 at 3.38 Å)"}, "shortest_distances_of_other_pairs_Å": {"Ni–Ni": 3.28}, "lowest_mixture_of_other_formulas": [{"formula": "ScZn", "space_group": "Pm-3m", "share_of_atoms": 0.6, "formation_energy_eV_per_atom": -0.407, "structure_is_from": "the Materials Project"}, {"formula": "Sc2NiZn", "space_group": "P4/mmm", "share_of_atoms": 0.4, "formation_energy_eV_per_atom": -0.438, "structure_is_from": "Alexandria"}], "energy_above_that_mixture_meV_per_atom": 3}, "structure": {"cell": {"a": 3.283, "c": 16.571}, "sites": [["Sc", "1a", 0, 0, 0], ["Sc", "2g", 0, 0, 0.2043], ["Sc", "2g", 0, 0, 0.4092], ["Ni", "1d", 0.5, 0.5, 0.5], ["Zn", "2h", 0.5, 0.5, 0.1022], ["Zn", "2h", 0.5, 0.5, 0.306]], "relaxed_in": "r²SCAN", "before_relaxation": {"source": "a calculated one from the Alexandria database", "space_group": "P4/mmm", "cell": {"a": 3.312, "c": 16.633}, "sites": [["Sc", "1a", 0, 0, 0], ["Sc", "2g", 0, 0, 0.2047], ["Sc", "2g", 0, 0, 0.4091], ["Ni", "1d", 0.5, 0.5, 0.5], ["Zn", "2h", 0.5, 0.5, 0.1025], ["Zn", "2h", 0.5, 0.5, 0.3057]]}}, "notes_on_the_results": {"notes": ["The relaxed crystal is itself among the listed phases, one from Alexandria.", "No lower state came from starting with parallel or opposed spins."]}, "run_times": {"relaxation_and_ground_state": ["The learned potential PET-OMat, first guess at the structure, which DFT may not use (10 atoms): 9 s on 4 vCPUs (AMD EPYC).", "r²SCAN single point, 7 runs (10 atoms): from 13 s (256 k-points, light settings) to 25 s (256 k-points, spin-polarised, light settings) on 4 vCPUs (AMD EPYC), summing to 2.2 min.", "r²SCAN single point, 4 runs (20 atoms, 128 k-points, spin-polarised, light settings): 13 to 63 s each on 16 vCPUs, summing to 1.8 min.", "r²SCAN relaxation (10 atoms, 256 k-points, 4 steps): 8 s on 16 vCPUs (AMD EPYC).", "r²SCAN single point with band energies (10 atoms, 288 k-points, bands at 141 k-points): 13 s on 16 vCPUs (AMD EPYC).", "Together these used 43 vCPU-minutes."]}}